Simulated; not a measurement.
{"formula": "AlV4S8", "space_group": "F-43m", "property": "a calculation that gave no result", "of": "the paramagnet's gap, local moment and mass enhancement, from its frontier d bands alone", "method": {"name": "DMFT on the frontier bands, starting from the crystal as relaxed in r²SCAN", "program": "Quantum ESPRESSO 7.5", "settings": {"bands": "r2scan", "kelvin": 600}, "in_general": "Dynamical mean-field theory, by quantum Monte Carlo without magnetic order, on only the r²SCAN d bands at the Fermi level, which must stand apart. U and J come from the constrained RPA, raised by 15% (PBEsol's by 30%) where only some d orbitals count. Only density–density terms are kept. Correlations between atoms, spin–orbit coupling and other bands, which may narrow a gap, are left out. Quantum ESPRESSO gives the bands, our DFT code U and J, w2dynamics the impurity's solution, and TRIQS the lattice sums. Our own scripts choose the bands, run the loop, fit the self-energy, and derive gaps, masses and γ."}, "notes": ["Its times may leave out other runs that it had begun."], "structure": {"cell": {"a": 9.701}, "sites": [["Al", "4a", 0, 0, 0], ["V", "16e", 0.3939, 0.3939, 0.3939], ["S", "16e", 0.1346, 0.1346, 0.1346], ["S", "16e", 0.6284, 0.6284, 0.6284]], "relaxed_in": "r²SCAN", "starting_structure": "a calculated one from the Materials Project"}, "notes_on_the_results": {"notes": ["In r²SCAN without spin, other bands cross V's d bands or pass the Fermi level beside them, and this tool doesn't disentangle bands, so neither some of the d orbitals nor all five can be treated alone. Its states at the Fermi level are mostly of three d orbitals. Bands from beneath, with little of V's d character, cross or mix with their bands in 1% of the zone, about 0.6 eV below the Fermi level. Bands from above, largely V's other d states, cross or mix with their bands in 73% of the zone, about 1.5 eV above the Fermi level. Bands from beneath, with little of V's d character, cross or mix with all five orbitals' bands in 1% of the zone."]}, "run_times": {"this_calculation": ["Quantum ESPRESSO, r²SCAN ground state and orbital-projected bands (13 atoms): 2.2 min on 16 vCPUs (AMD EPYC)."]}}